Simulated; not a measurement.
{"formula": "SiP2", "space_group": "Pbam", "property": "point defect", "of": {"defect": "P vacancy", "site": ["P", "4g", 0.1709, 0.2959, 0]}, "method": {"name": "HSE06 supercell at one k-point, with the atoms held where r²SCAN+rVV10 left them after a search in PBEsol, and corrected for its size", "program": "VASP 6.6.1, with our DFT code for the band gap and the permittivities, and pydefect 0.10.1 for the correction", "known_error": "This sort of defect wasn't checked systematically, but donors' levels deeper than 0.1 eV were 0.3 eV from measured ones on average, and anion vacancies' 0.5 eV."}, "notes": ["The remaining notes are on the crystal's structure and ground state.", "The gap in r²SCAN+rVV10 is typically 20 to 30% too narrow, by our tests."], "caution": "Some of these results are doubtful; see the notes after them.", "values": {"host_band_gap_eV": 1.88, "stable_charges": [1, 0, -1], "further_charges_may_be_stable": true, "transition_levels": [{"charges": "+1/0", "above_valence_band_eV": 0.47, "below_conduction_band_eV": 1.41}, {"charges": "0/-1", "above_valence_band_eV": 1.07, "below_conduction_band_eV": 0.81}]}, "structure": {"cell": {"a": 9.917, "b": 14.535, "c": 3.439}, "sites": [["Si", "4g", 0.093, 0.1505, 0], ["Si", "4h", 0.1895, 0.7661, 0.5], ["P", "4g", 0.1709, 0.2959, 0], ["P", "4g", 0.2277, 0.5529, 0], ["P", "4h", 0.0422, 0.8849, 0.5], ["P", "4h", 0.1109, 0.6145, 0.5]], "relaxed_in": "r²SCAN+rVV10", "starting_structure": "a calculated one from the Materials Project"}, "ground_state": {"method": "r²SCAN+rVV10", "program": "our DFT code", "energy_above_hull_meV_per_atom": 23, "magnetic_order": "none"}, "notes_on_the_results": {"notes": ["Charges from +3 to −1 were calculated, in a supercell of 72 atoms whose images lie 9.9 Å apart. There, at one mean-value k-point, away from Γ, VASP relaxed 16 defect structures with PBEsol, and then, with r²SCAN+rVV10, the best at each charge that the defect held. A relaxation stops, often at its first step in the second functional, once it is predicted to gain under 4 meV more in the first or 8 meV in the second, and that gain is counted. One that runs out of steps may have up to 50 meV left. The size correction (after Kumagai and Oba) uses a static permittivity of 7.4 to 10.9 by axis. Of two sites it is on the one that is lowest at a charge of +1, by 0.09 eV in PBEsol. Its other charges were started only there, and on another site its levels may differ. Of the four sites that P has, only three were calculated.", "VASP then ran HSE06 on three of the defect's structures and on the perfect cell, with the atoms held. Those are the states that were stable in r²SCAN or might become so, and the hybrid hasn't tested any other charge. The valence-band top is the perfect cell's highest level, moved by r²SCAN's step from its k-point to the true top, and the gap of 1.9 eV is HSE06's by our DFT code.", "As the Fermi level rises through the gap, the defect's charge seems to go from +1 to 0, then −1. (+1/0) lies 0.47 eV above the valence-band top and 1.41 eV below the conduction-band bottom. (0/−1) lies 1.07 eV above the valence-band top and 0.81 eV below the conduction-band bottom.", "Counting from the valence-band top, the study from r²SCAN+rVV10's energies, in the same gap, has (+1/0) at 0.55 eV; (0/−1) at 1.12 eV.", "At a charge of +1, its 3 nearest Si (at first 2.25 Å away) move by up to 0.1 Å outwards and 0.2 Å inwards. At a charge of 0, with one unpaired electron and 52% of the atoms' spin on two Si, its 3 nearest Si (at first 2.25 Å away) move by up to 0.1 Å outwards and 0.5 Å inwards, and 3 atoms have between them formed 2 Si–Si bonds of 2.63 Å. At a charge of −1, its 3 nearest Si (at first 2.25 Å away) move by up to 0.7 Å inwards, and 3 atoms have between them formed 2 Si–Si bonds of 2.45 Å.", "It didn't settle on every site, so a lower one may have been missed.", "The study in r²SCAN has these doubts, which the hybrid hasn't tested. A separate search, for the crystal's doping limits, found this defect lower, with a formation energy at the valence-band top of 3.48 eV at a charge of −1, though perhaps on another site. So a stable charge or a level may be missing or wrong here.", "The remaining notes are on the crystal's structure and ground state.", "The crystal lies 23 meV per atom above another structure of this formula, a measured one (COD 8104412) in space group Pa-3, whose strongest bonds, judged by their lengths, form a three-dimensional network."]}, "run_times": {"this_property": ["Our DFT code, r²SCAN single point (24 atoms, 20 k-points): 10 s on 4 vCPUs (AMD EPYC).", "Our DFT code, r²SCAN single point (24 atoms, 84 k-points): 7 s on 16 vCPUs (AMD EPYC).", "Our DFT code, r²SCAN single point with band energies, 2 runs (24 atoms, 20 k-points): 8 s (bands at 24 k-points) and 10 s (bands at 43 k-points) on 16 vCPUs (AMD EPYC).", "Our DFT code, r²SCAN single point with band energies, 2 runs (24 atoms): 11 s (20 k-points, bands at 7 k-points) and 17 s (42 k-points, bands at 4 k-points) on 4 vCPUs.", "Our DFT code, HSE06 single point with band energies (24 atoms, 32 k-points, bands at 4 k-points): 3.3 min on 32 vCPUs (Intel Xeon).", "Our DFT code, r²SCAN DFPT Γ-point phonons, permittivity and Born charges with their ground state (24 atoms, 60 k-points, further k-points of its own for the field's response): 89 s on 16 vCPUs (AMD EPYC).", "pydefect, finite-size charge corrections, 17 runs: 2 to 3 s each on 4 vCPUs, summing to 36 s.", "Its runs, timed or not, include those on the perfect crystal, and the semilocal search for the defect's structures."]}}